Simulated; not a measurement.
{"formula": "ZnSiO3", "space_group": "Pbca", "property": "refractive index and optical absorption", "method": {"name": "r²SCAN by independent particles, moved to HSE06's gap, without excitons, local fields, phonons or spin–orbit coupling", "program": "dft", "known_error": "In our tests on 54 crystals with direct gaps over 1.2 eV, it missed the refractive index measured below the gap by 3% on average, while Abbe numbers were about a quarter too high, and absorption near the edge was often only half the measured."}, "notes": ["The remaining notes are on the crystal's structure and ground state.", "The measured crystal that matches it was made under high pressure, and may be only metastable at normal pressure.", "The gap in r²SCAN is typically 20 to 30% too narrow, by our tests."], "values": {"refractive_index_at_long_wavelengths": 1.69, "electronic_permittivity": 2.87, "refractive_index_at_589_nm": 1.71, "refractive_index_at_589_nm_by_polarisation": {"along a": 1.73, "along b": 1.7, "along c": 1.7}, "birefringence_at_long_wavelengths": 0.025, "birefringence_at_589_nm": 0.026, "abbe_number": 67, "onset_of_direct_absorption_at_1_per_μm_eV": 6.14, "onset_above_band_gap_eV": 0.61, "onset_of_direct_absorption_at_10_per_μm_eV": 7.18, "direct_absorption_at_589_nm_per_μm": 0, "efficiency_of_an_ideal_solar_cell_0.5_μm_thick_by_direct_absorption_percent": 0.0}, "measured": ["Measured on ZnSiO3 (amorphous): refractive index 1.65 (at 589 nm)."], "structure": {"cell": {"a": 5.295, "b": 18.203, "c": 9.198}, "sites": [["Zn", "8c", 0.0857, 0.1262, 0.1415], ["Zn", "8c", 0.0889, 0.1237, 0.4852], ["Si", "8c", 0.0951, 0.7251, 0.6643], ["Si", "8c", 0.2186, 0.0272, 0.8339], ["O", "8c", 0.0663, 0.552, 0.715], ["O", "8c", 0.0974, 0.6852, 0.1662], ["O", "8c", 0.1234, 0.6882, 0.5057], ["O", "8c", 0.161, 0.1966, 0.757], ["O", "8c", 0.2114, 0.5675, 0.985], ["O", "8c", 0.2211, 0.5623, 0.3392]], "relaxed_in": "r²SCAN", "starting_structure": "a measured one from the Crystallography Open Database"}, "ground_state": {"method": "r²SCAN", "program": "dft", "energy_above_hull_meV_per_atom": 29, "magnetic_order": "none"}, "notes_on_the_results": {"notes": ["Every transition is moved up by 1.34 eV, which makes the least direct gap 5.54 eV, as in HSE06. That is also its band gap.", "The transition across r²SCAN's least direct gap, at Γ, is weak: its Kane energy 2|p|²/m is 0.03 eV, as a mean over polarisations (0.07 along a, 0.03 along b and 0.00 along c). That is summed over the 4 transitions within about 0.03 eV of the lowest. The first transition at that point whose mean Kane energy is 1 eV or more lies 0.85 eV higher.", "Direct absorption that is under 1 per μm, but can still matter in a thick piece, begins at the least direct gap of 5.54 eV.", "Some polarisation reaches 1 per μm at 5.92 eV, and at 6.33 eV all of them do, a spread of 0.41 eV. By axis, it is first reached at 5.92 eV along a, 6.33 eV along b and 6.31 eV along c.", "The onsets share the error of HSE06's gap. In our tests on crystals other than halides to which it gave 4 to 6 eV, HSE06 missed 14 measured band gaps by 0.4 eV on average, nearly always too narrow, and 28 edges of absorption by as much, either way."]}, "run_times": {"this_property": ["HSE06 single point with band energies (80 atoms, 6 k-points, bands at 7 k-points): 67 s on 32 vCPUs (AMD EPYC).", "r²SCAN single point with independent-particle optics, 2 runs (80 atoms, 24 k-points): 53 s (1 k-point for the optics, 125 empty bands) and 17 min (205 empty bands) on 16 vCPUs (AMD EPYC).", "Together these used 5.5 vCPU-hours."]}}